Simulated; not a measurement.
{"property": "migration barrier of a dopant or an impurity", "host": "Ti", "host_structure": "hcp", "guest": "N", "defect": "interstitial N", "definition": "The highest point of the lowest path that was found on which the guest can travel without end in at least one direction, counted from the defect's lowest form (a form is a relaxed local minimum). As for diffusion in equilibrium, the path needn't pass through that form, though a guest that starts there has to get out of it first. The guest may take a host atom's site while that atom stays beside it (within 3.3 Å for the lowest form, unless the path has a lower one, and about 4.7 Å on the way). It leaves out the energy to form the defect, and any trapping at others.", "method": "Plane-wave PAW DFT in our DFT code, on the host's r²SCAN lattice, with the supercell fixed and all atoms free. Forms were relaxed from many starts and joined by climbing-image elastic bands, in r²SCAN at 420 eV, in 96 sites with 2×2×2 k-points. In all it took 26 relaxations and 27 bands in r²SCAN. r²SCAN's barrier is from single points on the deciding structures, at 520 eV with 4×4×3 k-points. It has no spin polarisation. There is no zero-point, thermal, spin–orbit or added dispersion term.", "known_errors": "r²SCAN missed 13 measured barriers of H, C, N and O in elemental metals by 0.18 eV on average (at worst 0.60 too high). No compound was checked. The search can miss a lower form or path. A second one, with other random starts and twice the effort, moved 3 of 97 barriers by over 0.1 eV. VASP, on the same structures, came within 0.02 eV of 18 r²SCAN barriers of closed-shell defects in hosts with a gap, on average, and 0.11 at worst.", "migration_barrier_eV": {"r2SCAN": 2.5}, "r2SCAN_barrier_is_for_travel": "in all three dimensions", "directions": {"about": "These are r²SCAN's as relaxed, and those by extent count from form A. Directions and planes are in the conventional cell, and stand for their equivalents, which together may span more dimensions than one path does. All but the lowest had a lighter search, and so are upper bounds.", "r2SCAN_barriers_by_extent_of_travel_eV": {"in all three dimensions": 2.43}}, "path": {"about": "Structures and energies here are r²SCAN's as relaxed, before the final single points, and energies count from form A. A letter stands for all of a form's copies by symmetry, and a hop may be taken either way. Up to five of the lowest forms are listed, with those on the path. Other atoms than those named may lie well off their sites.", "forms": {"A": {"r2SCAN_energy_eV": 0.0, "is": "N between the sites. Nearest to the guest are 6 Ti at 2.06 Å."}, "B": {"r2SCAN_energy_eV": 1.73, "is": "N between the sites. Nearest to the guest are 3 Ti at 1.89 to 1.90 Å and 2 Ti at 2.16 to 2.17 Å."}, "C": {"r2SCAN_energy_eV": 1.74, "is": "N between the sites. Nearest to the guest are 6 Ti at 1.94 to 2.30 Å."}, "D": {"r2SCAN_energy_eV": 2.06, "is": "N between the sites. Nearest to the guest are 6 Ti at 1.97 to 2.14 Å."}}, "hops": [{"hop": 1, "between": ["C", "A"], "largest_moves": "N by 1.7 Å", "r2SCAN_energies_along_it_eV": [1.74, 2.02, 2.43, 1.72, 0.33, 0.0], "is_the_highest": true}], "a_sequence_of_hops_that_repeats": [1, 1], "at_the_highest_saddle": "Nearest to the guest are 3 Ti at 1.92 to 2.04 Å and 1 Ti at 2.25 Å."}, "r2SCAN_as_relaxed_by_sites_in_the_supercell_eV": {"96": 2.43}, "structures": {"about": "The cells are the host's r²SCAN ones. The atoms are those within 4.5 Å of the guest, in Å from it, as r²SCAN relaxed them. The saddle needn't lie beside the lowest form.", "space_group": "P6_3/mmc (194)", "conventional_cell_ang": [[2.935, 0.0, 0.0], [-1.468, 2.542, 0.0], [0.0, 0.0, 4.639]], "supercell_ang": [[11.742, 0.0, 0.0], [-5.871, 10.168, 0.0], [0.0, 0.0, 13.918]], "lowest_form": ["N 0.00 0.00 0.00", "Ti -1.45 0.84 1.19", "Ti 0.00 1.68 -1.19", "Ti -1.46 -0.84 -1.19", "Ti 1.46 0.84 1.19", "Ti 0.00 -1.68 1.19", "Ti 1.45 -0.84 -1.19", "Ti 0.00 3.41 1.20", "Ti -2.95 -1.71 1.20", "Ti 2.96 1.71 -1.20", "Ti -2.96 1.71 -1.19", "Ti 0.00 -3.41 -1.20", "Ti 2.96 -1.71 1.19", "Ti -1.48 0.85 -3.48", "Ti 1.48 -0.85 3.48", "Ti -1.48 -0.86 3.48", "Ti 0.00 1.71 3.48", "Ti 0.00 -1.71 -3.48", "Ti 1.48 0.85 -3.48"], "highest_saddle": ["N 0.00 0.00 0.00", "Ti 0.97 1.59 0.47", "Ti -0.89 -1.63 0.47", "Ti -0.77 0.44 -1.84", "Ti 1.88 -1.08 0.60", "Ti -2.06 1.19 0.49", "Ti -0.59 0.34 2.76", "Ti 2.27 0.46 -1.82", "Ti 0.74 -2.20 -1.82", "Ti 0.71 3.09 -1.85", "Ti -2.32 -2.16 -1.85", "Ti 2.26 0.47 2.90", "Ti 0.72 -2.20 2.90", "Ti 3.72 1.23 0.52", "Ti 0.79 -3.84 0.52", "Ti -0.73 3.85 0.52", "Ti -3.70 -1.29 0.52", "Ti -2.21 2.94 -1.81", "Ti -3.65 0.44 -1.81", "Ti 0.71 3.00 2.88", "Ti -2.24 -2.12 2.88", "Ti 0.72 1.29 -4.11", "Ti -0.76 -1.27 -4.11", "Ti 3.58 -2.07 -1.70"]}, "warnings_in_any_run_including_those_set_aside": {"cutoff_below_recommended": "The cutoff of 420 eV is below the recommended 500 eV.", "neb_end_point": "The last end point is at least 2.053 eV higher than another geometry on the same side of the energy maximum, so the barrier from this end point is underestimated."}, "run_times": ["a stretch of the search, which is many r²SCAN relaxations and elastic bands, in our DFT code, 5 runs (97 atoms): 1,268 to 6,925 s each on 16 vCPUs (AMD EPYC).", "r²SCAN single point, at the higher cutoff and on the finer mesh, in our DFT code, 3 runs (97 atoms): 243 to 303 s each on 16 vCPUs (AMD EPYC)."]}